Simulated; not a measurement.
{"formula": "IrS2", "space_group": "Pnma", "property": "relaxed structure and ground state", "method": {"name": "BLYP", "program": "dft", "in_general": "The crystal is relaxed with density functional theory in a plane-wave PAW code, using BLYP, a GGA functional, with spin. DFT starts from a learned potential's guess (PET-MAD or PET-OMat) where that lies near the starting structure, and from the starting structure too where the guess goes far. A few collinear magnetic orders are tried wherever a moment survives, and the relaxation keeps the starting symmetry unless such an order lowers it. All this is at 0 K, for perfectly ordered crystals, without zero-point energy, spin–orbit coupling, a Hubbard U or long-range dispersion forces."}, "values": {"volume_Å3_per_atom": 18.25, "density_g_per_cm3": 7.78, "formation_energy_eV_per_atom": -0.359, "band_gap_eV": 0.3, "least_direct_gap_eV": 0.48, "magnetic_order": "none"}, "structure": {"cell": {"a": 20.564, "b": 3.666, "c": 5.81}, "sites": [["Ir", "4c", 0.0769, 0.25, 0.0719], ["Ir", "4c", 0.3044, 0.25, 0.058], ["S", "4c", 0.1239, 0.25, 0.4496], ["S", "4c", 0.2616, 0.25, 0.6834], ["S", "4c", 0.3611, 0.25, 0.4325], ["S", "4c", 0.4909, 0.25, 0.7191]], "relaxed_in": "BLYP", "starting_structure": "a measured one from the Crystallography Open Database", "before_relaxation": {"space_group": "Pnma", "cell": {"a": 19.791, "b": 3.567, "c": 5.624}, "sites": [["Ir", "4c", 0.0769, 0.25, 0.076], ["Ir", "4c", 0.3038, 0.25, 0.0599], ["S", "4c", 0.1247, 0.25, 0.4531], ["S", "4c", 0.2631, 0.25, 0.672], ["S", "4c", 0.3585, 0.25, 0.4388], ["S", "4c", 0.4908, 0.25, 0.727]]}}, "measured": ["Measured at an unlisted temperature: a = 19.791 Å, b = 3.567 Å and c = 5.624 Å (Jobic et al., Journal of Solid State Chemistry 89, 315, 1990; COD 1538595). The relaxed volume is 10.3% larger. In the measured cell, the relaxed fractional coordinates put every atom within 0.08 Å of its measured place. One S atom's nearest S in the measured crystal lies at 2.30 Å, and in the relaxed one those two lie 2.51 Å apart. Either the calculation or the measurement may be at fault, since published coordinates are often much less sure than the cell."], "notes_on_the_results": {"notes": ["Relaxed IrS₂: space group Pnma, 24 atoms in the primitive cell, 18.25 Å³ per atom, 7.78 g/cm³", "Neighbours: Ir1 has 6 S at 2.38 to 2.46 Å [IrS₆ octahedron, angles 80 to 101°]. Ir2 has 6 S at 2.35 to 2.47 Å [IrS₆ octahedron, angles 81 to 100°]. S1 has 3 Ir (1 at 2.40 and 2 at 2.43 Å). S2 has 3 Ir (1 at 2.35 and 2 at 2.39 Å) and 1 S at 2.51 Å. S3 has 3 Ir (2 at 2.38 and 1 at 2.47 Å) and 1 S at 2.51 Å. S4 has 3 Ir (1 at 2.45 and 2 at 2.46 Å). The shortest Ir–Ir distance is 3.67 Å.", "Formation energy: −0.359 eV per atom, from fcc Ir (space group Fm-3m) and orthorhombic S₈ (space group Fddd).", "Magnetism: no moments survive from a start with parallel spins.", "Band gap (BLYP): 0.30 eV, indirect, from a point near k = (0.06, 0.16, 0.14) to the zone-boundary point k = (0, 0.5, 0.5). The least direct gap is 0.48 eV, at a point near k = (0, 0, 0.06). Here k is in the reciprocal axes of the conventional cell."]}, "run_times": {"this_calculation": ["BLYP single point, 5 runs (24 atoms): from 9 s (30 k-points, light settings) to 43 s (128 k-points) on 4 vCPUs (Intel Xeon), summing to 2.6 min.", "BLYP relaxation (24 atoms, 48 k-points, 10 steps): 1.7 min on 16 vCPUs (Intel Xeon).", "BLYP single point with band energies, 2 runs (24 atoms, 48 k-points): 7 s (bands at 30 k-points) and 23 s (bands at 83 k-points) on 16 vCPUs.", "BLYP single point with band energies (24 atoms, 48 k-points, bands at 22 k-points): 30 s on 4 vCPUs (Intel Xeon).", "Together these used 48 vCPU-minutes."]}}